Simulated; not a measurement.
{"formula": "NaNbN2", "space_group": "R-3m", "property": "spin–orbit splittings at the band edges", "method": {"name": "r²SCAN with spin–orbit coupling", "program": "dft", "known_error": "In our tests on 11 semiconductors with no atom heavier than tellurium, r²SCAN's split-off energies were typically 5% under the measured ones (in Carrier and Wei, arXiv:cond-mat/0403409), while its gaps are usually too narrow, and its spin splittings have had only one test against measurement (Sakano et al., arXiv:1205.3005)."}, "notes": ["The bands, and so the gap, were made self-consistent with spin–orbit coupling, with no atom moved.", "The crystal has an inversion, which with time reversal keeps every level twofold, so no band's spins are split.", "Coordinates of k are in the reciprocal axes of the conventional cell.", "The remaining notes are on the crystal's structure and ground state.", "A real form can lie above another if it is made at high pressure or temperature. DFT can also misrank two forms, as r²SCAN puts rutile above anatase, and hcp Co above bcc.", "The gap in r²SCAN is typically 20 to 30% too narrow, by our tests."], "values": {"r²SCAN_gap_without_the_coupling_eV": 1.32, "r²SCAN_gap_with_the_coupling_eV": 1.3, "valence_top_at": "Γ", "conduction_bottom_at": "zone-boundary point k = (0, 0.5, 1)", "valence_spin_splitting_meV": 0, "valence_spin_splitting_coefficient_α_eV_Å": 0, "conduction_spin_splitting_meV": 0, "conduction_spin_splitting_coefficient_α_eV_Å": 0}, "structure": {"cell": {"a": 3.126, "c": 16.883}, "sites": [["Na", "3a", 0, 0, 0], ["Nb", "3b", 0, 0, 0.5], ["N", "6c", 0, 0, 0.2312]], "relaxed_in": "r²SCAN", "starting_structure": "a calculated one from the Materials Project"}, "ground_state": {"method": "r²SCAN", "program": "dft", "energy_above_hull_meV_per_atom": 12, "magnetic_order": "none"}, "notes_on_the_results": {"notes": ["Without the coupling, neither edge is a threefold level that lies clear of the other bands, so no split-off energy is given.", "The remaining notes are on the crystal's structure and ground state.", "The crystal lies 12 meV per atom above another structure of this formula, one from our own calculations in space group P2/c."]}, "run_times": {"this_property": ["r²SCAN+SOC single point with band energies (4 atoms, 256 k-points, with a search for the band edges over many further k-points): 7 s on 4 vCPUs (AMD EPYC)."]}}